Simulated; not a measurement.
{"formula": "GaTaF6", "space_group": "Fm-3m", "property": "Seebeck coefficient against doping and temperature", "of": {"carriers": "electrons"}, "method": {"name": "Boltzmann equation at a constant relaxation time, on r²SCAN's bands with spin–orbit coupling", "program": "The DFT code and BoltzTraP2 26.3.1", "known_error": "In our only tests with gaps over 1 eV in r²SCAN, on three oxides and TiCoSb, whose gaps reach 2.2 eV, it fell short of all 14 measured coefficients, typically by a third."}, "notes": ["BoltzTraP2 interpolated the bands from 32 k-points that symmetry leaves distinct, and misses further points near the edges by about 1 meV.", "Each mass is that of one parabolic band with as many electrons and the same conductivity or Seebeck coefficient.", "While one sign of carrier conducts, the coefficient depends on how the relaxation time changes with energy, and not on its length. The second set of values has scattering in proportion to the density of states, which in doped crystals missed measurements by more, nearly always falling short, and sometimes had the wrong sign.", "Doping only moves the Fermi level in the static crystal's bands, which is crude at 10²¹ per cm³. Phonon drag and polarons are left out, and whether the crystal can be so doped or so heated isn't calculated.", "The remaining notes are on the crystal's structure and ground state.", "The gap of a halide in r²SCAN is typically 25 to 35% too narrow, by our tests.", "With spin–orbit coupling a gap in r²SCAN is usually too narrow, so it needn't be nearer the real one than the gap without."], "caution": "Some of these results are doubtful; see the notes after them.", "values": {"net_doping_per_cm3": [1e+18, 1e+19, 1e+20, 1e+21], "seebeck_coefficient_microvolt_per_K": {"300 K": [-781, -583, -384, -187], "600 K": [-824, -626, -427, -226], "900 K": [-839, -641, -442, -240]}, "seebeck_coefficient_with_scattering_by_density_of_states_microvolt_per_K": {"300 K": [-730, -532, -334, -139], "600 K": [-798, -600, -402, -202], "900 K": [-824, -625, -427, -226]}, "conductivity_over_relaxation_time_1e18_per_ohm_m_s": {"300 K": [0.0019, 0.019, 0.19, 1.6], "600 K": [0.00082, 0.0082, 0.081, 0.75], "900 K": [0.00051, 0.0051, 0.051, 0.47]}, "fermi_level_above_the_conduction_band_bottom_eV": {"300 K": [-0.19, -0.13, -0.07, -0.01], "600 K": [-0.44, -0.32, -0.2, -0.08], "900 K": [-0.69, -0.52, -0.34, -0.15]}, "conductivity_mass_in_electron_masses": {"300 K": [15, 15, 15, 17], "600 K": [34, 34, 35, 38], "900 K": [55, 55, 56, 60]}, "seebeck_mass_in_electron_masses": {"300 K": [9.3, 9.3, 9.2, 8.5], "600 K": [6.5, 6.5, 6.4, 6.0], "900 K": [4.8, 4.8, 4.8, 4.5]}, "highest_power_factor_over_relaxation_time_1e10_W_per_m_K2_s": {"300 K": 5.7, "600 K": 3.8, "900 K": 2.7}, "doping_at_that_power_factor_per_cm3": {"300 K": 9e+20, "600 K": 1e+21, "900 K": 1e+21}, "seebeck_coefficient_at_that_power_factor_microvolt_per_K": {"300 K": -196, "600 K": -226, "900 K": -240}, "gap_of_these_bands_eV": 4.41}, "structure": {"cell": {"a": 9.056}, "sites": [["Ga", "4a", 0, 0, 0], ["Ta", "4b", 0.5, 0.5, 0.5], ["F", "24e", 0.2894, 0, 0]], "relaxed_in": "r²SCAN", "starting_structure": "a calculated one, made by putting other elements into a structure from the Materials Project or the Crystallography Open Database and relaxing it with the learned potential PET-OMat"}, "ground_state": {"method": "r²SCAN", "program": "dft", "energy_above_hull_meV_per_atom": 50, "magnetic_order": "none"}, "notes_on_the_results": {"notes": ["The electrons are so heavy that they may hop rather than move in bands, which the calculation assumes.", "The bands have a gap of 4.41 eV, against a gap of 4.53 eV without spin–orbit coupling.", "Within 0.3 eV of their bottom, the conduction bands have minima at L (4 valleys) and at Γ (one valley, 0.06 eV higher). Valleys with a barrier of under 15 meV between them count as one.", "The highest power factor is sought among the dopings of 10¹⁷ to 10²¹ per cm³ that give the coefficient the carriers' own sign, and leave the Fermi level within 0.5 eV of the gap. At 600 and 900 K it is still rising at one of those limits."]}, "run_times": {"this_property": ["r²SCAN+SOC single point with band energies (8 atoms, 4×4×4 k-mesh, bands at 16 k-points): 13 s on 4 vCPUs (AMD EPYC).", "r²SCAN+SOC single point with band energies (8 atoms, 4×4×4 k-mesh, bands at 36 k-points): 8 s on 16 vCPUs (AMD EPYC).", "BoltzTraP2, band interpolation and Boltzmann transport (8 atoms, 4 bands, 32 irreducible k-points): 5 s on 4 vCPUs (AMD EPYC).", "BoltzTraP2, band interpolation and search for valleys (8 atoms, 4 bands, 32 irreducible k-points): 3 s on 4 vCPUs (AMD EPYC).", "Together these used 3.5 vCPU-minutes."]}}